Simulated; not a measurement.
{"formula": "YCoNiB2", "space_group": "I-4m2", "property": "electric field gradients and quadrupole couplings", "method": {"name": "r²SCAN", "program": "our DFT code", "known_error": "In our tests on 74 crystals, 83 quadrupole couplings of various elements lay typically 10% from the measured ones, and within 25% four times in five, though small ones can be far off."}, "notes": ["The gradients are for atoms at rest. Vzz is the tensor's principal value of largest size. A coupling is the size of eQVzz/h, for the isotope's tabulated quadrupole moment Q (Stone, IAEA, INDC(NDS)-0833, 2021).", "The gradient at Ni is less sure than the known error says. In our repeats of gradients over 0.3 × 10²¹ V/m² that passed our other checks, our DFT code's and VASP's sizes differed by over a quarter at 17 of 48 sites of Ni and 12 of 44 of Ir, against 4% of all others.", "The remaining notes are on the crystal's structure and ground state.", "r²SCAN puts the magnetic metals Cr, Fe and Co too low in energy beside many of their compounds, so one that has been made can seem unstable, most of all where that element is among its competing phases."], "caution": "Some of these results are doubtful; see the notes after them.", "values": {"sites": {"Y": {"Vzz_1e21_V_per_m2": -6.31, "asymmetry": 0.0}, "Co": {"Vzz_1e21_V_per_m2": -1.78, "asymmetry": 0.0, "isotope": "59Co", "quadrupole_coupling_size_MHz": 18.1, "highest_NQR_line_MHz": 3.87}, "Ni": {"Vzz_1e21_V_per_m2": -0.3, "asymmetry": 0.0, "isotope": "61Ni", "quadrupole_coupling_size_MHz": 1.17, "highest_NQR_line_MHz": 0.586}, "B": {"Vzz_1e21_V_per_m2": 0.8, "asymmetry": 0.42, "Vzz_axis": "along c", "isotope": "11B", "quadrupole_coupling_size_MHz": 0.785, "highest_NQR_line_MHz": 0.404}}}, "structure": {"cell": {"a": 3.482, "c": 9.659}, "sites": [["Y", "2a", 0, 0, 0], ["Co", "2c", 0, 0.5, 0.25], ["Ni", "2d", 0, 0.5, 0.75], ["B", "4e", 0, 0, 0.3548]], "relaxed_in": "r²SCAN", "starting_structure": "a calculated one from the Alexandria database"}, "ground_state": {"method": "r²SCAN", "program": "our DFT code", "energy_above_hull_meV_per_atom": 50, "magnetic_order": "none"}, "notes_on_the_results": {"notes": ["By Löwdin's projections, B's p orbital along the axis of Vzz holds 0.83 electrons, and the two across it 0.94 each on average. These counts move charge from anions to cations, so they compare only between sites with like neighbours, and to about 0.03 electron. In our tests an imbalance of under 0.2 electron followed the gradient poorly.", "At Y, Co and Ni, a coarser mesh of k-points may change the gradient by up to a quarter, or by 0.04 × 10²¹ V/m² where it is small."]}, "run_times": {"this_property": ["Our DFT code, r²SCAN single point with electric field gradients, 2 runs (5 atoms): 21 s (3,200 k-points) and 41 s (6,912 k-points) on 4 vCPUs (Intel Xeon).", "Our DFT code, r²SCAN single point (5 atoms, 1,600 k-points): 19 s on 4 vCPUs (Intel Xeon).", "Together these used 5.4 vCPU-minutes."]}}